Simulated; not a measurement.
{"formula": "CaBi2(O2)(PO4)2", "space_group": "Fdd2", "property": "orbital make-up of the electronic states", "method": {"name": "r²SCAN, with Löwdin's projections of the states", "program": "our DFT code", "known_error": "In our tests on 61 crystals, our DFT code and VASP agreed within 0.05 eV on a centre and 1 point on a share nine times in ten, but another choice of orbitals often changes a share by 10 to 60% of itself, and typically moves a centre by 0.1 eV, or by 0.3 for an early metal's d and 0.7 for a metal's p."}, "notes": ["Our DFT code projects the states on free atoms' orbitals, made orthogonal by Löwdin's method, and our own script averages over energy, so counts and shares are approximate.", "A shell's centre is the mean energy of the middle 80% of its filled states, over all its element's atoms, and its marks are the means around their 10% and 90% points. Its count includes its share of the bonds, so a formally empty shell has one too.", "What a shell has below the lowest energy that is counted, as in the 2s bands of N, O and F, is left out, so its count can be short.", "Energies are from the valence-band top, and states are counted down to −12 eV, or −17 for Bi 6s. A shell may have gaps between its marks, so its centre is a mean and needn't be a level. Weight in a distant band can pull a mark far out, and the centre too.", "The shares of the highest filled and the lowest empty state are means over any states that are degenerate with them. Those within 0.3 eV can differ, since a flatter band nearby can outweigh that state.", "The rest of the states lies in shells that aren't named, such as most elements' outer s, or in no orbital, as between the atoms. Most metals' empty p shells aren't projected on, so their neighbours' counts and shares take in part of that weight.", "The empty d shell of Ca is projected on for the shares, and not for the counts.", "The d shell of Ca is wide enough to take in part of the neighbours' states, so its weight in the filled states can be too high.", "These states are calculated without spin–orbit coupling, which would split Bi 6p.", "The remaining notes are on the crystal's structure and ground state.", "The gap in r²SCAN is typically 20 to 30% too narrow, by our tests.", "With spin–orbit coupling a gap in r²SCAN is usually too narrow, so it needn't be nearer the real one than the gap without."], "structure": {"cell": {"a": 13.73, "b": 15.529, "c": 8.066}, "sites": [["Ca", "8a", 0, 0, 0], ["Bi", "16b", 0.1198, 0.1256, 0.5861], ["P", "16b", 0.0143, 0.3047, 0.4495], ["O", "16b", -0.0036, 0.4535, 0.9493], ["O", "16b", 0.0128, 0.1231, 0.8272], ["O", "16b", 0.0266, 0.3507, 0.6186], ["O", "16b", 0.0693, 0.2622, 0.9673], ["O", "16b", 0.1072, 0.2567, 0.3993]], "relaxed_in": "r²SCAN", "starting_structure": "a calculated one from the Alexandria database"}, "values": {"filled_shells": {"Bi 6s": {"electrons_per_atom": 1.9, "centre_eV": -9.02, "lower_mark_eV": -11.6, "upper_mark_eV": -2.0}, "Bi 6p": {"electrons_per_atom": 1.2, "centre_eV": -5.37, "lower_mark_eV": -8.1, "upper_mark_eV": -1.7}, "P 3p": {"electrons_per_atom": 1.0, "centre_eV": -6.21, "lower_mark_eV": -7.4, "upper_mark_eV": -4.1}, "O 2p": {"electrons_per_atom": 5.0, "centre_eV": -4.02, "lower_mark_eV": -7.4, "upper_mark_eV": -1.6}}, "shares_within_0.3_eV_of_the_valence_band_top_percent": {"O 2p": 84, "Bi 6s": 9, "Bi 6p": 4, "the rest": 2}, "shares_within_0.3_eV_of_the_conduction_band_bottom_percent": {"Bi 6p": 47, "O 2p": 34, "Bi 6s": 1, "the rest": 18}, "shares_of_the_highest_filled_state_percent": {"O 2p": 81, "Bi 6s": 10, "Bi 6p": 5, "the rest": 2}, "shares_of_the_lowest_empty_state_percent": {"Bi 6p": 46, "O 2p": 34, "Bi 6s": 1, "the rest": 19}}, "ground_state": {"method": "r²SCAN", "program": "our DFT code", "energy_above_hull_meV_per_atom": 125, "magnetic_order": "none"}, "run_times": {"this_property": ["Our DFT code, r²SCAN single point with density of states, 2 runs (30 atoms, 4×4×4 k-mesh, 9×9×9 k-mesh for the density of states): 1.9 to 2.0 min each on 16 vCPUs (AMD EPYC).", "Of these, the runs added for the analysis of the shells (methods run: r²SCAN) used 31 vCPU-minutes.", "Of these, the runs added for the analysis of the band edges (methods run: r²SCAN) used 30 vCPU-minutes.", "A calculation may also rest on runs that weren't added for it."]}}